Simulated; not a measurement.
{"formula": "Zr4Fe2In5", "space_group": "P2/m", "property": "magnetic ordering temperature, exchange couplings and magnons", "method": {"name": "r²SCAN linear response, with a classical Monte Carlo", "program": "The DFT code and UppASD 6.0.2"}, "notes": ["The spins are turned slightly, with all the electrons free to relax, and the energy is mapped on E = −Σ J e·e over pairs of unit vectors, so a positive J favours parallel spins.", "The Curie–Weiss temperature is much rougher than an ordering temperature, and can have the wrong sign where couplings compete.", "A coupling's neighbours are the number of such pairs that an atom of its first site has, on average.", "An element's sites are numbered as they come in the structure.", "The remaining notes are on the crystal's structure and ground state.", "r²SCAN puts the magnetic metals Cr, Fe and Co too low in energy beside many of their compounds, so one that has been made can seem unstable, most of all where that element is among its competing phases.", "r²SCAN can give a metal moments that are too large, or that the real one lacks, and can choose the wrong order."], "caution": "Some of these results are doubtful; see the notes after them.", "structure": {"cell": {"a": 7.52, "b": 3.331, "c": 9.073, "beta": 95.14}, "sites": [["Zr", "2m", 0.2946, 0, 0.5626], ["Zr", "2m", 0.317, 0, 0.158], ["Fe", "2n", 0.4265, 0.5, 0.3691], ["In", "1b", 0, 0.5, 0], ["In", "2n", 0.0431, 0.5, 0.3325], ["In", "2n", 0.3439, 0.5, 0.8593]], "relaxed_in": "r²SCAN", "starting_structure": "a calculated one, made by putting other elements into a structure from the Materials Project or the Crystallography Open Database and relaxing it with the learned potential PET-OMat"}, "values": {"curie_temperature_K": 249, "mean_field_temperature_K": 611, "curie_weiss_temperature_K": 611, "model_keeps_the_order": true, "magnon_bandwidth_meV": 705, "spin_wave_stiffness_meV_Å2": 649, "exchange_stiffness_pJ_per_m": 2.1, "mean_spins_with_what_they_induce_μB": {"Fe": 0.9}, "chief_couplings": [{"pair": "Fe–Fe", "distance_Å": 2.53, "neighbours": 1, "J_meV": 102.2}, {"pair": "Fe–Fe", "distance_Å": 3.33, "neighbours": 2, "J_meV": 23.4}, {"pair": "Fe–Fe", "distance_Å": 4.18, "neighbours": 2, "J_meV": -7.8}, {"pair": "Fe–Fe", "distance_Å": 6.66, "neighbours": 2, "J_meV": 6.4}, {"pair": "Fe–Fe", "distance_Å": 7.13, "neighbours": 2, "J_meV": -1.9}, {"pair": "Fe–Fe", "distance_Å": 7.52, "neighbours": 2, "J_meV": 1.9}, {"pair": "Fe–Fe", "distance_Å": 9.46, "neighbours": 2, "J_meV": 1.0}]}, "ground_state": {"method": "r²SCAN", "program": "dft", "energy_above_hull_meV_per_atom": 42, "magnetic_order": "ferromagnetic"}, "notes_on_the_results": {"notes": ["In this calculation it is a metal. The moments on Zr1 (0.36 μB) and Zr2 (0.29 μB) count as induced, and not as spins. Induced moments are by Hirshfeld's partitioning.", "All of one atom's couplings add up to: Fe +158 meV. The model fades them out between 12 and 24 Å, and each sum is of the faded ones, though the chief couplings are given whole.", "In the model this order is stable against every small turn, so no spiral, canting or other order lies lower.", "Moments this small change their size as they turn, which the model leaves out, so the temperatures may be wrong by a factor of two or more.", "The magnons are from linear spin-wave theory without anisotropy. Their stiffness is the geometric mean of three principal values that run from 380 to 1100 meV Å². The higher magnons would be broadened by the electrons' spin flips. The model holds these small moments at a fixed size, so its magnons may be far off.", "The response is on a k-mesh of 400 points, with a smearing of 0.1 eV.", "A metal's distant couplings converge slowly. In our test on 142 metals of up to 16 atoms, by the force theorem, a k-mesh 1.5 times as fine, with the couplings faded out by 36 Å, changed the mean-field temperature by a median 1%. It changed those stiffnesses and magnon speeds that we would give as values by a median 3%, and one in ten by over 14%, and it reversed the order's stability against small turns in 9 of the metals."]}, "run_times": {"this_property": ["r²SCAN single point (11 atoms, 72 k-points, spin-polarised, light settings): 19 s on 4 vCPUs (AMD EPYC).", "r²SCAN single point with exchange couplings (11 atoms, 400 k-points, spin-polarised): 6.3 min on 16 vCPUs (Intel Xeon).", "UppASD, classical Heisenberg Monte Carlo temperature scan with the model's ground state and spin waves (2 spins and 506 couplings per cell, supercells of some thousands of spins): 5.1 min on 2 vCPUs (Intel Xeon).", "Together these used 1.9 vCPU-hours."]}}